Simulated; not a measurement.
{"formula": "Zn4V2O9", "space_group": "P2_1", "property": "point defect", "of": {"defect": "N on O's site", "site": ["O", "2a", 0.0115, 0.1824, 0.0794]}, "method": {"name": "HSE06 supercell at one k-point, with the atoms held where r²SCAN left them after a search in PBEsol, and corrected for its size", "program": "VASP 6.6.1, with our DFT code for the band gap and the permittivities, and pydefect 0.10.1 for the correction", "known_error": "Only two deep acceptors' levels were checked, which were 0.06 and 0.13 eV deeper than measured."}, "notes": ["Charges from +3 to −1 were calculated, in a supercell of 120 atoms whose images lie 10.4 Å apart. There, at one mean-value k-point, away from Γ, VASP relaxed 22 defect structures with PBEsol, and then, with r²SCAN, the best at each charge that the defect held. A relaxation stops, often at its first step in the second functional, once it is predicted to gain under 4 meV more in the first or 8 meV in the second, and that gain is counted. One that runs out of steps may have up to 50 meV left. The size correction (after Kumagai and Oba) uses a static permittivity of 10.6 to 14.1 by axis. Of three sites it is on the one that is lowest at a charge of −1, by 0.50 and 0.57 eV in PBEsol. Its other charges were started only there, and on another site its levels may differ. Of the 18 sites that O has, only three were calculated.", "VASP then ran HSE06 on six of the defect's structures and on the perfect cell, with the atoms held. Those are the states that were stable in r²SCAN or might become so, and the hybrid hasn't tested any other charge. The valence-band top is the perfect cell's highest level, moved by r²SCAN's step from its k-point to the true top, and the gap of 4.0 eV is HSE06's by our DFT code.", "Only the nearest neighbours are listed, so longer bonds may be left out.", "In such a compound of V, HSE06's gap may be too wide as well as too narrow, and the levels' depths err with it.", "The remaining notes are on the crystal's structure and ground state.", "In our tests on thirteen oxides of pentavalent V, the gap in r²SCAN was from 13% narrower than the measured one to 30% wider, and more often wider."], "caution": "Some of these results are doubtful; see the notes after them.", "structure": {"cell": {"a": 9.668, "b": 8.135, "c": 10.326, "beta": 117.27}, "sites": [["Zn", "2a", 0.0635, 0, 0.2366], ["Zn", "2a", 0.0664, 0.3882, 0.2273], ["Zn", "2a", 0.1936, 0.7517, 0.0823], ["Zn", "2a", 0.2518, 0.0068, 0.7402], ["Zn", "2a", 0.2607, 0.3816, 0.7376], ["Zn", "2a", 0.285, 0.7031, 0.3885], ["Zn", "2a", 0.3976, 0.4536, 0.2069], ["Zn", "2a", 0.4403, 0.0301, 0.2824], ["V", "2a", 0.0425, 0.7037, 0.5565], ["V", "2a", 0.144, 0.1748, 0.0035], ["V", "2a", 0.3598, 0.1894, 0.5202], ["V", "2a", 0.4678, 0.6776, 0.9696], ["O", "2a", 0.0115, 0.1824, 0.0794], ["O", "2a", 0.0581, 0.878, 0.6616], ["O", "2a", 0.0796, 0.5307, 0.6683], ["O", "2a", 0.0716, 0.3144, 0.8707], ["O", "2a", 0.131, 0.1964, 0.6013], ["O", "2a", 0.1377, 0.9768, 0.9455], ["O", "2a", 0.1848, 0.718, 0.5096], ["O", "2a", 0.1863, 0.1892, 0.3658], ["O", "2a", 0.2214, 0.5411, 0.2342], ["O", "2a", 0.2591, 0.8911, 0.2555], ["O", "2a", 0.3205, 0.2277, 0.1486], ["O", "2a", 0.3456, 0.195, 0.8852], ["O", "2a", 0.3461, 0.6294, 0.0454], ["O", "2a", 0.3825, 0.3713, 0.6076], ["O", "2a", 0.3972, 0.0253, 0.6404], ["O", "2a", 0.4154, 0.8555, 0.878], ["O", "2a", 0.4482, 0.5263, 0.8454], ["O", "2a", 0.4987, 0.1765, 0.4597]], "relaxed_in": "r²SCAN", "starting_structure": "a measured one from the Crystallography Open Database"}, "values": {"host_band_gap_eV": 3.99, "stable_charges": null, "transition_levels": [{"charges": "+3/-1", "above_valence_band_eV": null, "below_conduction_band_eV": null}]}, "ground_state": {"method": "r²SCAN", "program": "our DFT code", "energy_above_hull_meV_per_atom": 8, "magnetic_order": "none"}, "notes_on_the_results": {"notes": ["The study in r²SCAN has these doubts. The closed shell at a charge of +1 came out unstable beside a stable open one, from whose structure it wasn't started. So a lower form or spin of it may have been missed, and its energy and levels aren't settled. The hybrid ran only on its structures, so a level beside a charge of +1 isn't settled here either.", "As the Fermi level rises through the gap, the defect's charge seems to go from +3 to −1. (+3/−1) isn't settled, and came out 1.15 eV above the valence-band top and 2.84 eV below the conduction-band bottom. It takes more than one electron at once (negative U), and there the charge +2 lies 0.03 eV higher, +1 lies 0.50 eV higher and 0 lies 0.11 eV higher.", "Counting from the valence-band top, the study from r²SCAN's energies, in the same gap, has (+3/0) at 1.07 eV; (0/−1) at 1.19 eV. Not all of that study's levels are settled.", "At a charge of −1, it has 1 V at 1.76 Å and 3 Zn at 1.93 to 2.03 Å, where O had 1 V at 1.78 Å and 3 Zn at 2.00 to 2.16 Å. At a charge of +3, it has 1 O at 1.25 Å and 2 Zn at 2.02 Å, where O had 1 V at 1.78 Å and 3 Zn at 2.00 to 2.16 Å (of which 1 Zn is now 3.48 Å away and 1 V is now 3.15 Å away), and lies 1.6 Å off the site, and 3 O atoms have moved 0.6 to 0.7 Å off their sites.", "At a charge of +3, HSE06 leaves a force of 2.4 eV/Å, net of any in the perfect cell, on an atom, so that state might gain up to some tenths of an eV by relaxing."]}, "run_times": {"this_property": ["Our DFT code, r²SCAN single point (60 atoms, 16 k-points): 45 s on 4 vCPUs (Intel Xeon 6975P-C).", "Our DFT code, HSE06 single point with band energies (60 atoms, 20 k-points, bands at 2 k-points): 34 min on 32 vCPUs (AMD EPYC).", "Our DFT code, r²SCAN single point with band energies (60 atoms, 30 k-points, bands at 4 k-points): 80 s on 4 vCPUs (AMD EPYC 9R45).", "Our DFT code, r²SCAN DFPT Γ-point phonons, permittivity and Born charges with their ground state (60 atoms, 24 k-points, further k-points of its own for the field's response): 14 min on 16 vCPUs (AMD EPYC).", "pydefect, finite-size charge corrections, 33 runs: 2 to 6 s each on 4 vCPUs, summing to 83 s.", "Its runs, timed or not, include those on the perfect crystal, and the semilocal search for the defect's structures."]}}